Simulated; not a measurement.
{"formula": "La2Zn2O5", "space_group": "Pnma", "property": "point defect", "of": {"defect": "O vacancy", "site": ["O", "8d", 0.2143, 0.5174, 0.2878]}, "method": {"name": "DD-RSH-CAM supercell at one k-point, with the atoms held where r²SCAN left them after a search in PBEsol, and corrected for its size", "program": "VASP 6.6.1, with our DFT code for the band gap and the permittivities, and pydefect 0.10.1 for the correction", "known_error": "Seven anion vacancies' levels were 0.2 eV from measured ones on average."}, "notes": ["In our tests on nine oxides of Zn, Cd or main-group metals, DD-RSH-CAM's gap was always wider than the measured one, by 0.7 eV on average. So this gap may be too wide, and levels may lie nearer one edge or both than is given.", "The remaining notes are on the crystal's structure and ground state.", "The gap of an oxide of Zn, Cd, In or tetravalent Sn in r²SCAN is often half the real one."], "caution": "Some of these results are doubtful; see the notes after them.", "structure": {"cell": {"a": 5.545, "b": 15.868, "c": 5.682}, "sites": [["La", "8d", 0.0288, 0.1133, 0.4882], ["Zn", "4a", 0, 0, 0], ["Zn", "4c", 0.0439, 0.25, 0.9487], ["O", "4c", 0.399, 0.25, 0.8775], ["O", "8d", 0.0353, 0.6415, 0.9189], ["O", "8d", 0.2143, 0.5174, 0.2878]], "relaxed_in": "r²SCAN", "starting_structure": "a calculated one from the Alexandria database"}, "values": {"host_band_gap_eV": 4.72, "stable_charges": [2, 1, 0], "further_charges_may_be_stable": true, "transition_levels": [{"charges": "+2/+1", "above_valence_band_eV": 2.97, "below_conduction_band_eV": 1.75}, {"charges": "+1/0", "above_valence_band_eV": 3.23, "below_conduction_band_eV": 1.49}]}, "ground_state": {"method": "r²SCAN", "program": "our DFT code", "energy_above_hull_meV_per_atom": 52, "magnetic_order": "none"}, "notes_on_the_results": {"notes": ["Charges from +2 to 0 were calculated, in a supercell of 144 atoms whose images lie 11.4 Å apart. There, at one mean-value k-point, away from Γ, VASP relaxed eight defect structures with PBEsol, and then, with r²SCAN, the best at each charge that the defect held. A relaxation stops, often at its first step in the second functional, once it is predicted to gain under 4 meV more in the first or 8 meV in the second, and that gain is counted. One that runs out of steps may have up to 50 meV left. The size correction (after Kumagai and Oba) uses a static permittivity of 23 to 27 by axis. Of three sites it is on the one that is lowest at a charge of +2, by 0.90 and 1.23 eV in PBEsol. Its other charges were started only there, and on another site its levels may differ.", "VASP then ran DD-RSH-CAM on three of the defect's structures and on the perfect cell, with the atoms held. Those are the states that were stable in r²SCAN or might become so, and the hybrid hasn't tested any other charge. The valence-band top is the perfect cell's highest level, moved by r²SCAN's step from its k-point to the true top, and the gap of 4.7 eV is DD-RSH-CAM's by our DFT code. DD-RSH-CAM's share of exact exchange falls from 100% at short range to 23% at long range, which is the inverse of the crystal's electronic permittivity, and is half way between at 0.3 Å.", "As the Fermi level rises through the gap, the defect's charge goes from +2 to +1, then 0. (+2/+1) lies 2.97 eV above the valence-band top and 1.75 eV below the conduction-band bottom. (+1/0) lies 3.23 eV above the valence-band top and 1.49 eV below the conduction-band bottom. No negative state was found to be stable in the gap.", "Counting from the valence-band top, the study from r²SCAN's energies, in HSE06's gap of 3.4 eV, has (+2/0) at 2.09 eV. That puts (+2/0) 1.31 eV below HSE06's conduction-band bottom.", "At a charge of +2, its 2 nearest Zn (at first 2.01 to 2.04 Å away) move about 0.05 Å outwards, and its nearest La (at first 2.40 Å away) moves about 0.1 Å outwards. At a charge of +1, with one unpaired electron and 72% of the atoms' spin on two Zn, two La and four O, its 2 nearest Zn (at first 2.01 to 2.04 Å away) move about 0.05 Å inwards, and its nearest La (at first 2.40 Å away) moves about 0.05 Å outwards. At a charge of 0, its 2 nearest Zn (at first 2.01 to 2.04 Å away) move about 0.6 Å inwards, and its nearest La (at first 2.40 Å away) moves about 0.2 Å outwards.", "No run was made at a negative charge, since the search stops where PBEsol shows no level of the defect's own for more electrons, so such a state isn't ruled out."]}, "run_times": {"this_property": ["Our DFT code, r²SCAN DFPT permittivity and Born charges with their ground state (36 atoms, 32 k-points, further k-points of its own for the field's response): 6 s on one H100 GPU.", "Our DFT code, RPA@r²SCAN dielectric matrix at one q-point with its ground state (36 atoms, 2 k-points, 2,086 empty bands, 150 eV screening cutoff): 1.8 min on 16 vCPUs (AMD EPYC).", "Our DFT code, DD-RSH-CAM single point (36 atoms, 18 k-points): 5.6 min on 16 vCPUs (AMD EPYC).", "Our DFT code, r²SCAN single point (36 atoms, 18 k-points): 64 s on 4 vCPUs (AMD EPYC 7R43).", "Our DFT code, HSE06 single point (36 atoms, 18 k-points): 6.5 min on 16 vCPUs (AMD EPYC).", "Our DFT code, r²SCAN single point with band energies (36 atoms, 36 k-points, bands at 4 k-points): 33 s on 4 vCPUs (Intel Xeon 6975P-C).", "Our DFT code, r²SCAN DFPT Γ-point phonons, permittivity and Born charges with their ground state (36 atoms, 32 k-points, further k-points of its own for the field's response): 10 s on one H100 GPU.", "pydefect, finite-size charge corrections, 10 runs: 2 to 4 s each on 4 vCPUs, summing to 26 s.", "Its runs, timed or not, include those on the perfect crystal, and the semilocal search for the defect's structures."]}}